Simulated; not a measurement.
{"formula": "Sc8C3P2", "space_group": "C2/m", "property": "plasma frequency and Fermi velocity", "method": {"name": "r²SCAN", "program": "The DFT code and BoltzTraP2 26.3.1", "known_error": "In our tests on 28 metals, its plasma frequencies missed the measured ones by 13% in the median and were mostly too high, most of all in the magnets Fe and FeSn, at 1.7 and 2.6 times the measured."}, "notes": ["BoltzTraP2 interpolated the bands from 1877 irreducible k-points. The sums over the Fermi surface are at 300 K, without spin–orbit coupling. The plasma frequency is Drude's, unscreened. All electrons are taken to have one mean free path λ, which isn't calculated. Correlations that make electrons heavier are left out.", "These are the figures of the magnetic order that is given, and can change much with that order."], "caution": "The crystal's structure or ground state is in some doubt; see the notes after the results.", "structure": {"cell": {"a": 12.829, "b": 6.777, "c": 5.861, "beta": 108.3}, "sites": [["Sc", "4i", 0.0962, 0, 0.4034], ["Sc", "4i", 0.404, 0, 0.5996], ["Sc", "8j", 0.1047, 0.2359, 0.8968], ["C", "2a", 0, 0, 0], ["C", "4h", 0, 0.2566, 0.5], ["P", "4i", 0.2565, 0, 0.8231]], "relaxed_in": "r²SCAN", "starting_structure": "a calculated one from the Alexandria database"}, "values": {"plasma_frequency_eV": 1.73, "rms_fermi_velocity_1e5_m_per_s": 1.94, "resistivity_times_mean_free_path_1e-16_ohm_m2": 34.5, "lowest_plasma_frequency_eV": 1.24, "highest_plasma_frequency_eV": 1.97, "resistivity_times_mean_free_path_along_best_axis_1e-16_ohm_m2": 26.7, "resistivity_times_mean_free_path_along_worst_axis_1e-16_ohm_m2": 58.7, "spin_polarisation_of_current_percent": 4}, "ground_state": {"method": "r²SCAN", "program": "dft", "energy_above_hull_meV_per_atom": 106, "magnetic_order": "ferromagnetic", "kind_of_order_is_decided_in_this_method": false}, "notes_on_the_results": {"notes": ["The plasma frequency is 1.97 eV along b, 1.88 at 2° from c and 1.24 at 2° from the normal to the bc plane, with a root mean square of 1.73.", "The resistivity times λ is 26.7 × 10⁻¹⁶ Ω m² along b, 30.9 at 4° from c and 58.7 at 4° from the normal to the bc plane, with a harmonic mean of 34.5.", "The mean plasma frequency is 1.24 eV for the majority spin and 1.20 eV for the minority spin, which add in squares. In these sums the two spins have 0.29 and 0.27 states per eV and atom, with root-mean-square velocities of 1.94 and 1.94 × 10⁵ m/s. With one relaxation time, the current's spin polarisation is 4%, in favour of the majority spin.", "The remaining notes are on the crystal's structure and ground state.", "The magnetic order is undecided, since a rougher run with opposed spins, which are slight within the atomic spheres, ended near or below parallel spins and wasn't followed up. DFT often gives a metal weak moments that the real one lacks, so this one's may not be real."]}, "run_times": {"this_property": ["r²SCAN single point with band energies, 9 runs (13 atoms, 384 k-points, spin-polarised): from 29 s (bands at 95 k-points) to 54 s (bands at 626 k-points) on 16 vCPUs (AMD EPYC), summing to 6.2 min.", "BoltzTraP2, band interpolation and Boltzmann transport, 4 runs (13 atoms, 12 bands): from 5 s (95 irreducible k-points) to 17 s (1,877 irreducible k-points) on 4 vCPUs (AMD EPYC), summing to 34 s.", "Together these used 1.7 vCPU-hours."]}}